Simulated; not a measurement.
{"formula": "Mg5IrAu2", "space_group": "Pbam", "property": "electric field gradients and quadrupole couplings", "method": {"name": "r²SCAN", "program": "dft", "known_error": "These runs use's own PAW data, which differ from the ground state's."}, "notes": ["The gradients are for atoms at rest. Vzz is the tensor's principal value of largest size. A coupling is the size of eQVzz/h, for the isotope's tabulated quadrupole moment Q (Stone, IAEA, INDC(NDS)-0833, 2021). A site's number counts its element's sites in the structure's order.", "Spin–orbit coupling is left out, which can move the gradients at and beside Ir and Au. In our tests it moved some heavy elements' by next to nothing, and Bi's in Bi₂Se₃ by over half."], "caution": "Some of these results are doubtful; see the notes after them.", "structure": {"cell": {"a": 5.638, "b": 11.122, "c": 4.435}, "sites": [["Mg", "2a", 0, 0, 0], ["Mg", "4g", 0.1021, 0.2659, 0], ["Mg", "4h", 0.1707, 0.6053, 0.5], ["Ir", "2c", 0, 0.5, 0], ["Au", "4h", 0.167, 0.8635, 0.5]], "relaxed_in": "r²SCAN", "starting_structure": "a calculated one from the Alexandria database"}, "values": {"sites": {"Mg1": {"Vzz_1e21_V_per_m2": -1.9, "asymmetry": 0.51, "isotope": "25Mg", "quadrupole_coupling_size_MHz": 9.12, "highest_NQR_line_MHz": 2.61}, "Mg2": {"Vzz_1e21_V_per_m2": -0.87, "asymmetry": 0.91, "isotope": "25Mg", "quadrupole_coupling_size_MHz": 4.18, "highest_NQR_line_MHz": 1.12}, "Mg3": {"Vzz_1e21_V_per_m2": -1.05, "asymmetry": 0.88, "isotope": "25Mg", "quadrupole_coupling_size_MHz": 5.04, "highest_NQR_line_MHz": 1.36}, "Ir": {"Vzz_1e21_V_per_m2": -5.42, "asymmetry": 0.54, "isotope": "191Ir", "quadrupole_coupling_size_MHz": 107, "highest_NQR_line_MHz": 56.1}, "Au": {"Vzz_1e21_V_per_m2": 20.3, "asymmetry": 0.11, "Vzz_axis": "at 53° to its shortest bond (to Mg)", "isotope": "197Au", "quadrupole_coupling_size_MHz": 268, "highest_NQR_line_MHz": 134}}}, "ground_state": {"method": "r²SCAN", "program": "dft", "energy_above_hull_meV_per_atom": 27, "magnetic_order": "none"}, "notes_on_the_results": {"notes": ["Among the atoms of Au, Vzz lies along 2 different directions.", "By Löwdin's projections in the DFT code, Au's d orbitals hold 9.82 electrons, and dxy + dx²−y² − (dxz + dyz)/2 − dz² is −0.02, with z along the axis of Vzz. These counts move charge from anions to cations, so they compare only between sites with like neighbours, and to about 0.03 electron. A positive imbalance makes Vzz more positive, but uneven p orbitals, which aren't counted, often outweigh it.", "The gradient at Au is less sure than the known error says. Those of linear gold(I) were 11 to 38% too small, and those of square-planar gold(III) up to 1.9 mm/s off, most of all where the measured one is near zero.", "The gradient at Ir is less sure than the known error says.", "At Mg1, Mg2, Mg3 and Ir, a coarser mesh of k-points may change the gradient by up to a quarter, or by 0.04 × 10²¹ V/m² where it is small.", "Where the asymmetry is near 1, Vzz's sign and axis say little."]}, "run_times": {"this_property": ["r²SCAN single point with electric field gradients (16 atoms, 640 k-points): 2.4 min on 4 vCPUs (Intel Xeon).", "r²SCAN single point with electric field gradients on a coarser k-mesh as a check (16 atoms, 336 k-points): 94 s on 4 vCPUs (Intel Xeon).", "r²SCAN single point (16 atoms, 336 k-points): 18 s on 16 vCPUs (AMD EPYC).", "Together these used 21 vCPU-minutes."]}}